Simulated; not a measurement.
{"formula": "HfTi3Bi", "space_group": "C2/m", "property": "orbital make-up of the electronic states", "method": {"name": "r²SCAN, with Löwdin's projections of the states", "program": "our DFT code", "known_error": "In our tests on 61 crystals, our DFT code and VASP agreed within 0.05 eV on a centre and 1 point on a share nine times in ten, but another choice of orbitals often changes a share by 10 to 60% of itself, and typically moves a centre by 0.1 eV, or by 0.3 for an early metal's d and 0.7 for a metal's p."}, "notes": ["Our DFT code projects the states on free atoms' orbitals, made orthogonal by Löwdin's method, and our own script averages over energy, so counts and shares are approximate.", "A shell's centre is the mean energy of the middle 80% of its filled states, over all its element's atoms, and its marks are the means around their 10% and 90% points. Its count includes its share of the bonds, so a formally empty shell has one too.", "Energies are from the Fermi level, and states are counted down to −17 eV. A shell may have gaps between its marks, so its centre is a mean and needn't be a level. Weight in a distant band can pull a mark far out, and the centre too.", "Densities of states are of both spins, and are converged to about 5%, except beside narrow peaks and in dips. Those at the Fermi level are averaged over about 0.1 eV, so beside a steep edge they take in its tail.", "The rest of the states lies in shells that aren't named, such as most elements' outer s, or in no orbital, as between the atoms. Most metals' empty p shells aren't projected on, so their neighbours' counts and shares take in part of that weight.", "These states are calculated without spin–orbit coupling, which would split Bi 6p and Hf 5d."], "caution": "The crystal's structure or ground state is in some doubt; see the notes after the results.", "values": {"filled_shells": {"Hf 5d": {"electrons_per_atom": 3.1, "centre_eV": -1.62, "lower_mark_eV": -4.0, "upper_mark_eV": -0.5}, "Ti 3d": {"electrons_per_atom": 2.9, "centre_eV": -1.16, "lower_mark_eV": -2.9, "upper_mark_eV": -0.4}, "Bi 6s": {"electrons_per_atom": 1.6, "centre_eV": -11.67, "lower_mark_eV": -12.5, "upper_mark_eV": -8.4}, "Bi 6p": {"electrons_per_atom": 3.8, "centre_eV": -3.37, "lower_mark_eV": -5.2, "upper_mark_eV": -1.1}}, "states_at_the_fermi_level_per_eV_per_atom": 0.48, "mean_states_per_eV_per_atom_in_ranges_from_the_fermi_level": {"−1.5 to 0 eV": 1.26, "−0.3 to 0 eV": 0.52, "0 to 0.3 eV": 0.48, "0 to 1.5 eV": 0.96}, "shares_at_the_fermi_level_percent": {"Ti 3d": 69, "Hf 5d": 19, "Bi 6p": 4, "the rest": 6}, "states_at_the_fermi_level_per_eV_per_atom_of_its_element": {"Hf 5d": 0.46, "Ti 3d": 0.55, "Bi 6s": 0.012, "Bi 6p": 0.1}}, "structure": {"cell": {"a": 15.682, "b": 3.688, "c": 7.087, "beta": 99.5}, "sites": [["Hf", "4i", 0.102, 0, 0.044], ["Ti", "4i", 0.0896, 0, 0.5125], ["Ti", "4i", 0.3054, 0, 0.6372], ["Ti", "4i", 0.4898, 0, 0.7501], ["Bi", "4i", 0.3106, 0, 0.2169]], "relaxed_in": "r²SCAN", "starting_structure": "a calculated one from the Alexandria database"}, "ground_state": {"method": "r²SCAN", "program": "our DFT code", "energy_above_hull_meV_per_atom": 6, "magnetic_order": "antiferromagnetic"}, "notes_on_the_results": {"notes": ["Within 1.5 eV of the Fermi level the density of states, per eV and atom and averaged over about 0.1 eV, is highest (1.85) at −0.85 eV. It stays above half of that from −1.58 to −0.33 eV, which reaches beyond those 1.5 eV. Within 1.5 eV of the Fermi level it is lowest (0.44) at +0.25 eV.", "The remaining notes are on the crystal's structure and ground state.", "Only some starts reach its moments, and DFT often gives such a metal moments that the real one lacks, so this one's may not be real."]}, "run_times": {"this_property": ["Our DFT code, r²SCAN single point with density of states (20 atoms, 5×5×5 k-mesh, 810-point k-mesh for the density of states, spin-polarised): 4.8 min on 16 vCPUs (AMD EPYC)."]}}